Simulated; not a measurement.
{"formula": "Pt3P2S8", "space_group": "P-3m1", "property": "refractive index and optical absorption", "method": {"name": "r²SCAN+rVV10 by independent particles, moved to HSE06's gap, without excitons, local fields, phonons or spin–orbit coupling", "program": "dft", "known_error": "In our tests on 54 crystals with direct gaps over 1.2 eV, it missed the refractive index measured below the gap by 3% on average, while Abbe numbers were about a quarter too high, and absorption near the edge was often only half the measured."}, "notes": ["Local fields would lower the index and the absorption most for light polarised perpendicular to its layers. In our tests on four layered semiconductors, that index less the one within the layers was 0.2 to 0.6 too high, so a large birefringence may be half the real one, and a small one many times too small or of the wrong sign. If p, d or f levels of Pt form a band edge, spin–orbit coupling mixes them, which can brighten a weak or forbidden transition, though not one that parity forbids, and can shrink the spread between polarisations.", "The onsets share the error of HSE06's gap. In our tests on nine compounds of Pd, Pt or Ir without moments, none an oxide, fluoride or chloride, HSE06 missed the measured gap by 0.3 eV on average, either way.", "Coordinates of k are in the reciprocal axes of the conventional cell.", "The remaining notes are on the crystal's structure and ground state.", "The gap in r²SCAN+rVV10 is typically 20 to 30% too narrow, by our tests.", "With spin–orbit coupling a gap in r²SCAN+rVV10 is usually too narrow, so it needn't be nearer the real one than the gap without."], "caution": "Some of these results are doubtful; see the notes after them.", "structure": {"cell": {"a": 6.949, "c": 7.352}, "sites": [["Pt", "3e", 0.5, 0, 0], ["P", "2d", "1/3", "2/3", 0.3327], ["S", "2d", "1/3", "2/3", 0.5918], ["S", "6i", 0.1815, 0.8185, 0.1795]], "relaxed_in": "r²SCAN+rVV10", "starting_structure": "a calculated one, made by putting other elements into a structure from the Materials Project or the Crystallography Open Database and relaxing it with the learned potential PET-OMat"}, "values": {"refractive_index_at_long_wavelengths": 2.5, "electronic_permittivity": 6.27, "refractive_index_at_589_nm": 2.67, "refractive_index_at_589_nm_by_polarisation": {"across c": 2.62, "along c": 2.77}, "birefringence_at_long_wavelengths": 0.147, "birefringence_at_589_nm": 0.146, "abbe_number": 11, "onset_of_direct_absorption_at_1_per_μm_eV": 2.99, "onset_above_band_gap_eV": 0.12, "onset_of_direct_absorption_at_10_per_μm_eV": 3.48, "direct_absorption_at_589_nm_per_μm": 0, "efficiency_of_an_ideal_solar_cell_0.5_μm_thick_by_direct_absorption_percent": 4.2}, "ground_state": {"method": "r²SCAN+rVV10", "program": "dft", "energy_above_hull_meV_per_atom": 53, "magnetic_order": "none"}, "notes_on_the_results": {"notes": ["Every transition is moved up by 0.89 eV, which makes the least direct gap 2.93 eV, as in HSE06. The band gap in HSE06 is 2.87 eV, and without phonons nothing is absorbed between the two.", "The transition across r²SCAN+rVV10's least direct gap, at a point near k = (0.02, 0, 0.31), is weak: its Kane energy 2|p|²/m is 0.30 eV, as a mean over polarisations (0.45 across c and 0.00 along c). That is summed over the 2 transitions within about 0.03 eV of the lowest. The first transition at that point whose mean Kane energy is 1 eV or more lies 1.58 eV higher.", "Some polarisation reaches 1 per μm at 2.95 eV, and at 3.15 eV all of them do, a spread of 0.20 eV. By axis, it is first reached at 2.95 eV across c and 3.15 eV along c. In between, the strongest absorption falls back to 1.3 per μm, at 3.15 eV.", "Up to 10 eV, the mean ε₂, smoothed, has peaks of 8.0 at 3.9 eV, 8.4 at 5.1 eV, 6.0 at 6.6 eV and 6.4 at 9.7 eV.", "Sunlight (AM1.5G) offers 2.6 mA/cm² above the band gap of 2.87 eV, of which a film 500 nm thick on a mirror, with no reflection at its front, absorbs 1.8 by direct transitions. With only the radiative loss of a perfect absorber with that gap, a film's efficiency would be 4.2%.", "Spin–orbit coupling, which is left out, narrows the least direct gap by 0.31 eV, and may move the onsets by as much. The Abbe number would be lower, with the edge so near to blue light. A solar cell's efficiency could be far from this one."]}, "run_times": {"this_property": ["HSE06 single point with band energies (13 atoms, 36 k-points, bands at 5 k-points): 27 s on 16 vCPUs (AMD EPYC).", "r²SCAN+rVV10 single point with independent-particle optics, 2 runs (13 atoms, 4×4×4 k-mesh): 28 s (1 k-point for the optics, 38 empty bands) and 7.6 min (72 empty bands) on 4 vCPUs (AMD EPYC).", "Together these used 39 vCPU-minutes."]}}